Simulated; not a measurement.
{"material": "amorphous SiO₂/largely crystalline HfO₂ with an oxide layer of 50% Ba and 50% W", "family": "dipole layers between amorphous silica and largely crystalline hafnia", "design": {"dopant": "Ba", "codopant": "W", "share": 50}, "added_cations_1e14_per_cm2": {"Ba": 3.63, "W": 3.63}, "method": "Learned potentials made this structure. NEP89 quenched the two films, and PET-MAD relaxed them, and then, with every mass set to 25 u, melted the middle of the stack at 5000 K, held it at 3200 K for 4.5 ps, cooled it to 1400 K in 9 ps and then to 100 K, and relaxed it. r²SCAN at 500 eV (PAW, Γ point, dipole correction) then relaxed it for up to 12 steps, towards 0.12 eV/Å. Atoms tagged 0 stayed where the potentials put them, and those tagged 2 moved as one body. The undoped stacks' and crystalline oxides' values were calculated beforehand in the DFT code, with the same PAW files. A threshold shift is the vacuum step of a blank, which is the same stack with a layer of HfO₂, less this stack's.", "check_against_measurements": "This method missed its check: for six elements, differences between mean shifts were 0.32 V off, where 0.25 was allowed and predicting no change gives 0.44. That supports a large change's direction, and not its size. The other quantities are unchecked. No measured shift was compared for Ba. No measured shift was compared for W.", "limits": "There is no silicon channel, gate metal or fixed charge, and the layer was put at the interface by hand. The potentials have no explicit long-range electrostatics. PET-MAD's energies favour large dipoles more than r²SCAN's do, so it probably exaggerates differences between layers. The slab's free faces can set its gap. The melt's height is fixed by an assumed volume for each oxide, which the added thickness mostly repeats.", "note": "This is one small glass. Its step scatters from glass to glass by 0.6 to 1.2 V, depending on the layer, so only the mean of many is a prediction. A state's shares are as the DFT code divides it among the atoms, and another division would give other shares.", "zero_of_the_shifts": "The blank only adds HfO₂ to HfO₂, which should shift nothing, yet its vacuum step lies 0.26 ± 0.05 V from that of the stack with no layer, for an unknown cause. So the zero of these shifts is unsure by about that much, and those from the blank were mostly more negative than the measured ones.", "threshold_shift_of_all_cells_V": {"mean": -0.804, "standard_error": 0.086, "cells": 128, "mean_from_the_stack_with_no_layer": -0.54}, "r2SCAN": {"vacuum_step_hafnia_less_silica_eV": -1.703, "slab_gap_eV": 2.093, "highest_filled_state_shares": {"O": 0.94, "Si": 0.05, "Hf": 0.0, "W": 0.0, "Ba": 0.01}, "lowest_empty_state_shares": {"O": 0.36, "Si": 0.0, "Hf": 0.06, "W": 0.58, "Ba": 0.0}, "threshold_shift_V": 0.014, "largest_force_left_eV_per_angstrom": 0.665, "dopants": {"Ba": {"effective_coordination_number": 5.95, "oxygen_bond_angstrom": 2.73, "share_of_its_oxygens_on_Si": 0.5, "share_of_its_oxygens_on_Hf": 0.25}, "W": {"effective_coordination_number": 4.5, "oxygen_bond_angstrom": 1.831, "share_of_its_oxygens_on_Si": 0.0, "share_of_its_oxygens_on_Hf": 0.67}}, "Si_O_Si_bridges": 45, "oxygens_on_one_Si": 6, "O_O_bonds": 0}, "structure_from_the_learned_potentials": {"cell_angstrom": [10.5, 10.5, 30.0], "elements": "O O O O O O O O O Si O O Si Si O Si Si Si O O O O O O O Si O O O O O Si O O O O O O O O O O Si Si Si O Si O O O Si O O O Si Si O O Si Si Si O Si O Si Si O O Si O Si Si O Hf O O O O O O O Hf Hf O O O Hf Hf O Hf O O O Hf Hf O Hf O O O Hf O O O O O O Hf O O O O Hf O O Hf O Hf Hf O O O O Hf O Hf O O O O O Hf O Hf Hf O Hf Hf O Hf O Hf O O O O W O O Ba O O O W O W O O Ba O O W O Ba O O Ba O", "tags": "100100010010101110101101110110001101111000110010000000101110111110110000222121121221112121122211111112121211212221111122122112111222221221222122111111111111111111111111", "positions_angstrom": [[2.606, 2.537, 10.326], [7.977, 2.748, 6.881], [0.426, 9.484, 7.464], [2.028, 8.331, 11.301], [2.584, 2.646, 5.754], [4.185, 0.449, 6.215], [9.515, 9.741, 5.277], [1.852, 5.907, 9.973], [2.039, 4.202, 7.78], [7.746, 1.691, 8.077], [0.018, 9.68, 12.259], [6.371, 1.012, 7.62], [2.558, 1.119, 9.52], [0.568, 9.525, 5.837], [2.758, 5.383, 14.652], [5.28, 4.94, 9.69], [1.328, 6.879, 11.149], [9.56, 9.828, 8.251], [6.405, 10.375, 10.336], [1.297, 8.131, 5.34], [8.187, 6.129, 10.198], [4.007, 0.454, 9.72], [8.597, 4.931, 5.64], [8.332, 8.337, 11.754], [7.541, 2.148, 9.618], [2.665, 1.404, 13.787], [0.085, 3.268, 6.252], [6.931, 3.979, 19.205], [5.552, 6.022, 10.893], [8.351, 9.051, 7.496], [9.152, 0.88, 8.081], [5.559, 10.349, 6.873], [3.813, 1.939, 12.673], [10.303, 7.097, 10.875], [2.138, 6.81, 7.516], [1.532, 0.212, 10.382], [9.632, 9.413, 9.769], [6.432, 1.893, 12.155], [1.381, 5.997, 12.524], [9.245, 4.48, 8.224], [2.243, 1.184, 7.906], [7.773, 6.522, 7.591], [8.855, 6.806, 11.504], [5.022, 7.39, 11.647], [9.147, 3.828, 6.715], [1.614, 5.299, 5.457], [3.719, 3.025, 11.434], [8.038, 7.598, 5.254], [1.598, 0.23, 5.504], [6.657, 4.666, 8.851], [1.607, 3.85, 6.262], [4.051, 5.562, 8.774], [10.165, 6.702, 6.62], [6.602, 9.758, 5.733], [7.159, 1.244, 10.928], [1.216, 6.734, 6.18], [2.342, 10.457, 13.009], [6.035, 7.912, 12.73], [5.081, 9.757, 9.662], [2.69, 1.112, 6.337], [2.871, 5.639, 13.096], [3.771, 6.851, 12.552], [9.216, 9.612, 11.317], [4.613, 8.471, 10.511], [1.533, 9.817, 11.754], [8.066, 5.465, 8.771], [4.922, 3.532, 10.445], [8.499, 0.525, 11.539], [8.619, 6.443, 6.218], [5.19, 9.317, 8.105], [2.451, 5.576, 8.528], [8.099, 9.102, 5.884], [5.48, 3.921, 22.928], [4.01, 7.422, 24.316], [2.714, 2.175, 24.691], [4.487, 7.472, 19.146], [5.157, 9.172, 24.741], [6.886, 5.731, 21.082], [7.703, 0.88, 15.374], [8.009, 3.923, 22.738], [5.762, 9.067, 17.238], [6.596, 5.672, 23.219], [1.346, 2.175, 23.216], [4.408, 3.88, 19.04], [1.662, 7.261, 19.276], [6.964, 7.414, 19.043], [1.347, 9.174, 23.214], [0.284, 2.331, 18.916], [10.408, 2.172, 24.742], [2.984, 0.415, 20.54], [6.168, 2.37, 17.229], [2.715, 9.176, 24.688], [2.714, 5.678, 24.69], [4.01, 0.422, 24.318], [8.287, 3.967, 20.648], [4.375, 0.577, 18.649], [3.026, 3.836, 20.569], [9.371, 9.125, 20.805], [1.624, 2.124, 20.716], [4.872, 7.34, 15.219], [5.731, 9.186, 19.319], [2.76, 7.424, 22.731], [1.629, 9.171, 21.116], [5.155, 5.671, 24.741], [5.472, 5.723, 17.338], [7.964, 5.674, 24.695], [6.921, 2.212, 21.085], [5.74, 2.218, 19.35], [0.23, 3.924, 22.929], [6.968, 0.448, 19.216], [0.231, 7.424, 22.928], [10.408, 9.173, 24.741], [9.261, 7.423, 24.321], [4.049, 5.651, 20.833], [9.512, 5.668, 20.97], [5.576, 5.657, 19.407], [6.886, 9.09, 21.058], [0.358, 9.068, 19.4], [4.009, 3.921, 24.319], [8.01, 0.423, 22.737], [2.57, 8.824, 16.508], [7.966, 2.175, 24.696], [8.012, 7.422, 22.737], [2.985, 0.271, 17.152], [1.492, 5.57, 21.086], [6.597, 2.174, 23.221], [4.224, 9.329, 20.768], [10.474, 8.795, 17.315], [3.352, 4.354, 12.256], [2.76, 0.424, 22.732], [5.482, 0.424, 22.929], [9.263, 0.422, 24.32], [0.231, 0.423, 22.925], [1.345, 5.675, 23.215], [3.132, 7.531, 20.638], [5.157, 2.172, 24.746], [6.598, 9.173, 23.218], [8.412, 0.488, 20.617], [5.484, 7.422, 22.928], [9.26, 3.923, 24.323], [7.966, 9.176, 24.694], [8.221, 7.416, 20.632], [2.757, 3.924, 22.735], [10.407, 5.674, 24.744], [7.942, 3.688, 15.281], [0.497, 7.558, 14.832], [7.769, 2.3, 16.372], [10.036, 0.426, 19.214], [3.437, 0.951, 15.229], [5.901, 10.331, 13.617], [2.062, 10.101, 18.883], [0.919, 6.048, 17.179], [9.416, 2.313, 20.607], [1.087, 7.722, 16.434], [9.255, 2.272, 17.406], [0.393, 5.71, 19.557], [8.757, 5.834, 12.759], [4.197, 2.089, 20.772], [6.467, 5.426, 13.665], [7.481, 7.068, 15.791], [1.678, 4.238, 19.031], [5.946, 7.348, 16.563], [1.785, 1.825, 17.573], [3.236, 3.995, 16.612], [9.776, 4.284, 18.998], [1.552, 2.477, 14.126], [10.472, 4.642, 14.366], [9.757, 7.178, 19.159]]}, "structure_after_r2SCAN": {"cell_angstrom": [10.5, 10.5, 30.0], "elements": "O O O O O O O O O Si O O Si Si O Si Si Si O O O O O O O Si O O O O O Si O O O O O O O O O O Si Si Si O Si O O O Si O O O Si Si O O Si Si Si O Si O Si Si O O Si O Si Si O Hf O O O O O O O Hf Hf O O O Hf Hf O Hf O O O Hf Hf O Hf O O O Hf O O O O O O Hf O O O O Hf O O Hf O Hf Hf O O O O Hf O Hf O O O O O Hf O Hf Hf O Hf Hf O Hf O Hf O O O O W O O Ba O O O W O W O O Ba O O W O Ba O O Ba O", "tags": "100100010010101110101101110110001101111000110010000000101110111110110000222121121221112121122211111112121211212221111122122112111222221221222122111111111111111111111111", "positions_angstrom": [[2.587, 2.531, 10.359], [7.977, 2.748, 6.881], [0.426, 9.484, 7.464], [2.015, 8.223, 11.141], [2.584, 2.646, 5.754], [4.185, 0.449, 6.215], [9.515, 9.741, 5.277], [1.807, 5.787, 9.951], [2.039, 4.202, 7.78], [7.746, 1.691, 8.077], [0.091, 9.628, 12.229], [6.371, 1.012, 7.62], [2.565, 1.118, 9.51], [0.568, 9.525, 5.837], [2.666, 5.578, 14.715], [5.271, 4.942, 9.659], [1.321, 6.764, 11.126], [9.56, 9.828, 8.251], [6.411, 10.392, 10.354], [1.297, 8.131, 5.34], [8.143, 6.186, 10.173], [4.018, 0.461, 9.722], [8.597, 4.931, 5.64], [8.37, 8.317, 11.8], [7.56, 2.16, 9.615], [2.936, 1.125, 13.652], [0.085, 3.268, 6.252], [7.254, 3.066, 18.688], [5.538, 5.996, 10.869], [8.351, 9.051, 7.496], [9.152, 0.88, 8.081], [5.559, 10.349, 6.873], [3.987, 1.785, 12.516], [10.301, 7.03, 10.901], [2.138, 6.81, 7.516], [1.527, 0.172, 10.302], [9.638, 9.36, 9.757], [6.608, 1.946, 12.146], [1.452, 5.797, 12.432], [9.245, 4.48, 8.224], [2.243, 1.184, 7.906], [7.773, 6.522, 7.591], [8.842, 6.773, 11.509], [5.052, 7.341, 11.671], [9.147, 3.828, 6.715], [1.614, 5.299, 5.457], [3.722, 2.999, 11.451], [8.038, 7.598, 5.254], [1.598, 0.23, 5.504], [6.657, 4.666, 8.851], [1.607, 3.85, 6.262], [4.051, 5.562, 8.774], [10.165, 6.702, 6.62], [6.602, 9.758, 5.733], [7.234, 1.221, 10.909], [1.216, 6.734, 6.18], [2.49, 10.281, 12.809], [6.086, 7.799, 12.738], [5.087, 9.754, 9.67], [2.69, 1.112, 6.337], [2.926, 5.632, 13.12], [3.722, 6.865, 12.491], [9.271, 9.56, 11.316], [4.666, 8.479, 10.556], [1.569, 9.708, 11.619], [8.066, 5.465, 8.771], [4.907, 3.551, 10.462], [8.567, 0.49, 11.497], [8.619, 6.443, 6.218], [5.19, 9.317, 8.105], [2.451, 5.576, 8.528], [8.099, 9.102, 5.884], [5.782, 3.035, 22.412], [4.313, 6.535, 23.799], [3.017, 1.288, 24.174], [4.807, 6.541, 18.627], [5.459, 8.285, 24.225], [7.194, 4.838, 20.576], [8.216, 0.139, 14.863], [8.312, 3.036, 22.222], [6.125, 8.042, 16.658], [6.899, 4.785, 22.703], [1.648, 1.288, 22.699], [4.711, 2.966, 18.52], [2.011, 6.423, 18.722], [7.284, 6.489, 18.502], [1.65, 8.287, 22.697], [0.604, 1.491, 18.473], [10.71, 1.285, 24.226], [3.324, -0.479, 20.066], [6.528, 1.395, 16.721], [3.018, 8.29, 24.172], [3.016, 4.791, 24.173], [4.312, -0.465, 23.802], [8.604, 3.108, 20.134], [4.733, -0.344, 18.129], [3.339, 2.936, 20.054], [9.654, 8.278, 20.341], [1.94, 1.258, 20.271], [5.382, 6.066, 14.697], [6.039, 8.275, 18.752], [3.063, 6.537, 22.215], [1.959, 8.28, 20.622], [5.457, 4.784, 24.225], [5.839, 4.73, 16.888], [8.267, 4.788, 24.178], [7.224, 1.313, 20.566], [6.06, 1.312, 18.822], [0.532, 3.038, 22.413], [7.292, -0.466, 18.697], [0.534, 6.537, 22.412], [10.711, 8.287, 24.225], [9.563, 6.536, 23.805], [4.353, 4.738, 20.339], [9.801, 4.823, 20.444], [5.884, 4.736, 18.93], [7.155, 8.176, 20.528], [0.675, 8.247, 18.951], [4.311, 3.034, 23.803], [8.313, -0.463, 22.22], [2.849, 8.146, 15.947], [8.269, 1.289, 24.18], [8.314, 6.536, 22.22], [3.27, -0.5, 16.713], [1.783, 4.776, 20.547], [6.9, 1.287, 22.705], [4.536, 8.421, 20.218], [10.911, 7.99, 16.936], [3.524, 4.239, 12.51], [3.062, -0.463, 22.216], [5.784, -0.463, 22.413], [9.565, -0.465, 23.803], [0.534, -0.463, 22.409], [1.648, 4.788, 22.699], [3.435, 6.623, 20.123], [5.459, 1.286, 24.229], [6.9, 8.286, 22.702], [8.714, -0.371, 20.108], [5.786, 6.536, 22.412], [9.562, 3.036, 23.806], [8.268, 8.289, 24.178], [8.512, 6.563, 20.118], [3.06, 3.037, 22.218], [10.71, 4.787, 24.227], [8.182, 2.941, 14.881], [0.513, 7.04, 14.528], [8.15, 1.506, 15.922], [10.338, -0.411, 18.757], [3.828, 0.472, 14.928], [6.117, 10.053, 13.546], [2.367, 9.314, 18.423], [0.99, 5.24, 16.783], [9.724, 1.462, 20.152], [1.433, 6.906, 15.951], [9.614, 1.462, 16.968], [0.679, 4.9, 19.007], [8.773, 5.686, 12.643], [4.517, 1.192, 20.254], [6.629, 4.43, 12.976], [7.992, 5.98, 15.478], [1.998, 3.39, 18.543], [6.398, 6.294, 16.085], [2.097, 1.039, 17.156], [3.298, 3.366, 16.134], [10.094, 3.438, 18.504], [1.949, 2.252, 14.213], [10.349, 4.328, 14.187], [10.063, 6.392, 18.696]]}, "run_times": ["melt and quench of 2 cells with the learned potential PET-MAD, 64 runs (168 atoms): 2,217 to 6,016 s each on 4 vCPUs (AMD EPYC, Intel Xeon).", "r²SCAN relaxation, 128 runs (168 atoms): 144 to 1,282 s each on 16 vCPUs (AMD EPYC, Intel Xeon).", "HSE06 single point, 4 runs (168 atoms): 447 to 1,241 s each on 16 vCPUs (AMD EPYC, Intel Xeon)."]}